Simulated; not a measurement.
{"formula": "MnSc3S6", "space_group": "R3", "property": "relaxed structure and formation energy", "method": {"name": "r²SCAN", "program": "dft", "known_error": "On magnetic metals in our tests, it missed measured formation enthalpies by 0.08 eV per atom and volumes by 2% on average. Its competing phases and elements may have used any of our builds. Put on one zero, their energies agreed within 0.13 meV per atom in nine of ten, but about one magnetic run in fifty ended in another state."}, "notes": ["A learned potential took the relaxation's first steps, and DFT finished it. No distortion of lower symmetry was looked for, except any that an order of spins or orbitals brings, so the crystal may be unstable against one.", "The hull is built from a list of measured and predicted phases of these elements, in the same method. Most of those were relaxed by a learned potential and then loosely by DFT, which in a few left the potential's cell as it was.", "In our tests the cohesive energies of 22 transition metals missed by 0.4 eV per atom on average, and a compound carries its elements' errors in proportion.", "The states at the Fermi level are averaged over about 0.1 eV.", "A label such as Sc1 counts that element's sites, in the structure's order.", "Our list of phases has no other structure of this formula, so none was compared.", "Without a U, r²SCAN can turn an insulating sulfide or selenide with moments into a metal, as r²SCAN did GaV₄S₈ in our tests, though most such metals had no gap in HSE06 either.", "r²SCAN can give a metal moments that are too large, or that the real one lacks, and can choose the wrong order."], "caution": "Some of these results are doubtful; see the notes after them.", "values": {"formation_energy_eV_per_atom": -1.788, "energy_above_hull_meV_per_atom": 94, "cohesive_energy_eV_per_atom": 5.09, "band_gap_eV": 0.0, "states_at_fermi_level_per_eV_per_atom": 0.41, "unenhanced_sommerfeld_coefficient_mJ_per_K2_per_mol_of_atoms": 0.96, "density_g_per_cm3": 3.12, "volume_Å3_per_atom": 20.36, "magnetic_order": "ferromagnetic", "kind_of_order_is_decided_in_this_method": true, "net_moment_μB_per_formula_unit": 4.0, "dimensions_of_bonding": 3, "is_polar": true, "nearest_neighbours_Å": {"Mn–S": 2.46, "Sc–S": 2.54}, "neighbours": {"Mn": "6 S (3 at 2.46 and 3 at 2.51 Å) [MnS₆ octahedron, angles 84 to 96°]", "Sc1": "6 S (3 at 2.56 and 3 at 2.59 Å) [ScS₆ octahedron, angles 81 to 99°]", "Sc2": "6 S (3 at 2.54 and 3 at 2.61 Å) [ScS₆ octahedron, angles 83 to 97°]", "Sc3": "6 S (3 at 2.54 and 3 at 2.60 Å) [ScS₆ octahedron, angles 84 to 100°]", "S1": "1 Mn at 2.51 Å and 3 Sc (2 at 2.54 and 1 at 2.59 Å)", "S2": "1 Mn at 2.46 Å and 3 Sc (1 at 2.56, 1 at 2.60 and 1 at 2.61 Å)"}, "shortest_distances_of_other_pairs_Å": {"Mn–Sc": 3.32, "Sc–Sc": 3.33}, "lowest_mixture_of_other_formulas": [{"formula": "Sc2S3", "space_group": "Fddd", "share_of_atoms": 0.5, "formation_energy_eV_per_atom": -2.197, "structure_is_from": "the Materials Project"}, {"formula": "MnSc2S4", "space_group": "Fd-3m", "share_of_atoms": 0.35, "formation_energy_eV_per_atom": -1.903, "structure_is_from": "the Materials Project"}, {"formula": "MnS2", "space_group": "P-3m1", "share_of_atoms": 0.15, "formation_energy_eV_per_atom": -0.782, "structure_is_by_analogy": true}], "energy_above_that_mixture_meV_per_atom": 94}, "structure": {"cell": {"a": 6.367, "c": 17.399}, "sites": [["Mn", "3a", 0, 0, 0], ["Sc", "3a", 0, 0, 0.191], ["Sc", "3a", 0, 0, 0.4985], ["Sc", "3a", 0, 0, 0.6898], ["S", "9b", 0.0048, 0.6983, 0.0917], ["S", "9b", 0.0114, 0.3587, 0.2613]], "relaxed_in": "r²SCAN", "before_relaxation": {"source": "a calculated one from the Alexandria database", "space_group": "R3", "cell": {"a": 6.367, "c": 17.409}, "sites": [["Mn", "3a", 0, 0, 0], ["Sc", "3a", 0, 0, 0.1901], ["Sc", "3a", 0, 0, 0.4983], ["Sc", "3a", 0, 0, 0.6889], ["S", "9b", 0.0061, 0.6998, 0.0904], ["S", "9b", 0.0081, 0.3588, 0.2607]]}}, "notes_on_the_results": {"notes": ["Through its 6 S, Mn shares a face with 1 Sc, edges with 3 Sc, and corners with 9 Sc. Through its 6 S, Sc1 shares a face with 1 Mn, edges with 3 Sc, and corners with 3 Mn and 6 Sc (Sc–S–Sc 130 to 132°). Through its 6 S, Sc2 shares a face with 1 Sc, edges with 3 Sc, and corners with 6 Mn and 3 Sc (Sc–S–Sc 121°). Through its 6 S, Sc3 shares a face with 1 Sc, edges with 3 Mn, and corners with 9 Sc (Sc–S–Sc 121 to 132°).", "The formation energy is relative to antiferromagnetic δ-Mn (lower in r²SCAN than its usual form), hcp Sc (ferromagnetic in r²SCAN, unlike the real metal; the moments lower that metal by about 40 meV per Sc atom) and orthorhombic S₈.", "The Mn ions lie on a symmetry axis and, by a rough count from the net moment, may have their d level partly filled. Uniform strains that split it led to no clearly lower state, but no run started from a Jahn–Teller distortion that alternates from ion to ion. So r²SCAN could have missed a gap that needs such a distortion, or an order of the orbitals or charges."]}, "run_times": {"relaxation_and_ground_state": ["The learned potential PET-OMat, first guess at the structure, which DFT may not use (10 atoms): 12 s on 4 vCPUs (AMD EPYC).", "r²SCAN single point, 2 runs (10 atoms, spin-polarised): 11 s (98 k-points, light settings) and 12 s (4×4×4 k-mesh) on 4 vCPUs (AMD EPYC).", "r²SCAN single point, 10 runs (spin-polarised): from 8 s (10 atoms, 6×6×6 k-mesh, light settings) to 1.8 min (40 atoms, 128 k-points, light settings) on 16 vCPUs (AMD EPYC), summing to 4.6 min.", "r²SCAN relaxation (10 atoms, 6×6×6 k-mesh, spin-polarised, 6 steps): 18 s on 16 vCPUs (AMD EPYC).", "r²SCAN single point with band energies, 3 runs (10 atoms, 448 k-points, spin-polarised): from 17 s (bands at 18 k-points) to 34 s (bands at 246 k-points) on 16 vCPUs (AMD EPYC), summing to 70 s.", "Together these used 1.7 vCPU-hours."]}}